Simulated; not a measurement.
{"material": "amorphous SiO₂/largely crystalline HfO₂ with an oxide layer of 75% Nb and 25% Y", "family": "dipole layers between amorphous silica and largely crystalline hafnia", "design": {"dopant": "Y", "codopant": "Nb", "share": 75}, "added_cations_1e14_per_cm2": {"Nb": 5.44, "Y": 1.81}, "method": "Learned potentials made this structure. NEP89 quenched the two films, and PET-MAD relaxed them, and then, with every mass set to 25 u, melted the middle of the stack at 5000 K, held it at 3200 K for 4.5 ps, cooled it to 1400 K in 9 ps and then to 100 K, and relaxed it. r²SCAN at 500 eV (PAW, Γ point, dipole correction) then relaxed it for up to 12 steps, towards 0.12 eV/Å. Atoms tagged 0 stayed where the potentials put them, and those tagged 2 moved as one body. The undoped stacks' and crystalline oxides' values were calculated beforehand in the DFT code, with the same PAW files. A threshold shift is the vacuum step of a blank, which is the same stack with a layer of HfO₂, less this stack's.", "check_against_measurements": "This method missed its check: for six elements, differences between mean shifts were 0.32 V off, where 0.25 was allowed and predicting no change gives 0.44. That supports a large change's direction, and not its size. The other quantities are unchecked. No measured shift was compared for Nb. Measured with Y alone, in other stacks: −0.14 V for 0.1 nm of its oxide, and −0.22 V for 0.7 nm (Zheng et al., IEEE Transactions on Electron Devices, 2022).", "limits": "There is no silicon channel, gate metal or fixed charge, and the layer was put at the interface by hand. The potentials have no explicit long-range electrostatics. PET-MAD's energies favour large dipoles more than r²SCAN's do, so it probably exaggerates differences between layers. The slab's free faces can set its gap. The melt's height is fixed by an assumed volume for each oxide, which the added thickness mostly repeats.", "note": "This is one small glass. Its step scatters from glass to glass by 0.6 to 1.2 V, depending on the layer, so only the mean of many is a prediction. A state's shares are as the DFT code divides it among the atoms, and another division would give other shares.", "zero_of_the_shifts": "The blank only adds HfO₂ to HfO₂, which should shift nothing, yet its vacuum step lies 0.26 ± 0.05 V from that of the stack with no layer, for an unknown cause. So the zero of these shifts is unsure by about that much, and those from the blank were mostly more negative than the measured ones. This layer's mean shift is negative from the blank and positive from the stack with no layer, so the calculation doesn't show which way it moves a threshold.", "threshold_shift_of_all_cells_V": {"mean": -0.268, "standard_error": 0.062, "cells": 126, "mean_from_the_stack_with_no_layer": 0.007}, "r2SCAN": {"vacuum_step_hafnia_less_silica_eV": -1.246, "slab_gap_eV": 3.351, "highest_filled_state_shares": {"O": 0.96, "Si": 0.0, "Hf": 0.04, "Y": 0.0, "Nb": 0.0}, "lowest_empty_state_shares": {"O": 0.32, "Si": 0.0, "Hf": 0.02, "Y": 0.0, "Nb": 0.65}, "threshold_shift_V": -0.123, "largest_force_left_eV_per_angstrom": 0.12, "dopants": {"Nb": {"effective_coordination_number": 4.47, "oxygen_bond_angstrom": 1.91, "share_of_its_oxygens_on_Si": 0.29, "share_of_its_oxygens_on_Hf": 0.38}, "Y": {"effective_coordination_number": 4.99, "oxygen_bond_angstrom": 2.215, "share_of_its_oxygens_on_Si": 0.36, "share_of_its_oxygens_on_Hf": 0.27}}, "Si_O_Si_bridges": 44, "oxygens_on_one_Si": 9, "O_O_bonds": 0}, "structure_from_the_learned_potentials": {"cell_angstrom": [10.5, 10.5, 30.0], "elements": "O O Si O O O O Si Si O O Si O O O Si O O Si Si Si O O Si O O O Si O O Si Si O O O O O Si Si O O O Si Si O O Si O O Si O O O O O O O O O Si O Si Si O O O O Si Si O O Si Hf O O O Hf Hf O O O Hf O Hf O Hf Hf O O Hf Hf O O O O Hf O O O O Hf Hf O Hf Hf O O O O O O O O O Hf Hf Hf Hf O O O O O Hf O O Hf O O O O Hf O O O Hf Hf O O O Hf O O O Y O O O O Nb Nb Nb O O O O O O O O O O Nb Y O Nb O O O Nb", "tags": "10001011101011000110110111110011001110110101000100010101111001010000100011221212111121222222212221121212211211221112122212211111111212221122122111111111111111111111111111", "positions_angstrom": [[9.688, 2.548, 10.787], [0.514, 7.755, 8.206], [7.578, 5.099, 6.244], [5.448, 2.96, 7.599], [9.975, 10.323, 11.21], [6.96, 9.418, 6.027], [9.11, 7.716, 11.928], [8.573, 3.45, 11.542], [2.701, 0.485, 9.705], [1.35, 4.02, 5.66], [7.808, 4.125, 14.953], [0.034, 3.964, 6.644], [1.32, 1.3, 9.983], [5.06, 9.048, 12.608], [3.249, 5.728, 5.89], [6.077, 6.374, 8.498], [7.47, 6.648, 5.671], [9.806, 6.199, 9.892], [10.239, 1.113, 10.232], [3.808, 7.034, 6.654], [5.829, 4.509, 10.741], [7.268, 3.753, 10.646], [5.039, 7.69, 5.826], [8.78, 9.242, 11.49], [0.887, 6.48, 11.989], [7.811, 9.254, 10.199], [6.521, 0.84, 11.058], [3.917, 4.433, 13.06], [6.71, 7.757, 7.931], [0.316, 5.029, 7.836], [6.5, 10.16, 9.842], [4.163, 8.998, 11.294], [4.504, 6.445, 8.028], [2.979, 3.756, 7.731], [8.042, 2.353, 12.703], [3.216, 10.33, 11.088], [9.164, 4.899, 12.072], [4.164, 3.02, 8.556], [9.852, 6.307, 11.505], [1.668, 7.139, 15.418], [4.05, 3.232, 5.408], [1.939, 6.023, 9.654], [5.555, 2.891, 5.992], [0.496, 7.32, 16.722], [9.461, 0.794, 8.838], [3.743, 1.508, 8.964], [9.966, 0.881, 7.309], [5.195, 9.218, 9.996], [0.534, 10.145, 6.996], [2.902, 4.169, 6.14], [2.411, 9.718, 8.736], [6.062, 5.999, 10.084], [6.595, 4.036, 5.48], [2.935, 4.937, 11.852], [0.008, 2.388, 7.032], [9.077, 1.454, 15.4], [6.451, 0.999, 14.014], [4.962, 8.357, 18.563], [3.339, 7.575, 11.184], [0.559, 6.25, 8.847], [9.084, 4.483, 6.079], [7.191, 0.936, 12.532], [1.488, 8.949, 7.65], [4.664, 3.777, 9.895], [8.576, 0.774, 6.499], [6.12, 1.372, 5.817], [6.996, 5.216, 7.78], [7.029, 0.372, 6.753], [2.33, 6.304, 11.216], [2.605, 8.134, 6.764], [6.599, 0.377, 8.378], [6.583, 7.89, 6.307], [1.759, 2.082, 19.224], [4.232, 1.139, 16.315], [6.53, 5.568, 24.584], [1.611, 0.32, 22.778], [4.42, 3.846, 20.468], [2.722, 9.067, 23.06], [6.929, 2.174, 16.937], [9.388, 3.818, 22.58], [5.8, 3.774, 18.944], [1.77, 5.396, 19.244], [8.228, 0.288, 18.898], [9.642, 3.765, 20.456], [4.088, 2.07, 24.549], [1.783, 9.105, 19.158], [0.135, 0.317, 24.166], [4.141, 0.321, 22.584], [9.336, 2.07, 24.54], [2.725, 2.07, 23.069], [7.972, 5.567, 23.056], [9.335, 5.573, 24.536], [6.531, 9.063, 24.585], [3.03, 2.064, 20.926], [1.279, 2.068, 24.592], [5.386, 0.314, 24.169], [4.138, 3.817, 22.585], [0.246, 9.015, 20.592], [2.994, 9.154, 20.913], [6.857, 3.816, 22.778], [4.272, 7.449, 20.447], [5.385, 7.315, 24.163], [6.876, 5.796, 17.123], [5.386, 3.816, 24.17], [7.974, 2.067, 23.062], [8.234, 5.515, 20.876], [3.043, 5.494, 20.966], [1.608, 3.818, 22.779], [5.486, 5.823, 20.31], [8.233, 9.109, 20.885], [9.385, 7.317, 22.573], [6.858, 0.316, 22.775], [0.24, 7.777, 18.336], [3.116, 0.348, 18.97], [6.961, 2.08, 19.145], [0.133, 3.818, 24.168], [6.897, 9.17, 19.18], [2.722, 5.57, 23.063], [1.277, 5.57, 24.586], [9.389, 0.322, 22.578], [1.996, 8.877, 13.245], [4.136, 7.315, 22.579], [6.53, 2.064, 24.589], [4.42, 0.368, 20.529], [8.246, 2.051, 20.856], [0.283, 1.972, 20.703], [9.616, 0.293, 20.431], [5.575, 2.054, 20.702], [0.202, 5.727, 20.471], [5.612, 9.123, 20.776], [1.341, 3.906, 14.918], [0.133, 7.317, 24.16], [0.496, 0.326, 18.764], [1.604, 7.318, 22.768], [4.088, 9.066, 24.535], [7.972, 9.067, 23.055], [7.07, 5.386, 19.129], [4.107, 9.131, 15.305], [6.856, 7.317, 22.767], [1.28, 9.065, 24.585], [9.504, 7.392, 20.374], [9.337, 9.068, 24.53], [4.086, 5.57, 24.54], [1.378, 5.819, 17.268], [0.186, 0.548, 16.562], [7.963, 9.974, 12.752], [8.316, 3.75, 18.917], [5.657, 0.394, 18.776], [1.698, 2.075, 17.096], [2.362, 5.179, 15.585], [4.493, 9.817, 17.262], [7.924, 5.914, 15.656], [5.395, 4.485, 12.32], [2.684, 7.253, 19.22], [3.701, 5.573, 14.221], [6.264, 9.446, 16.666], [1.834, 0.563, 15.024], [7.167, 7.12, 14.564], [3.663, 2.982, 13.81], [3.034, 3.781, 19.039], [3.506, 3.927, 16.384], [0.536, 3.726, 18.994], [2.182, 9.058, 14.935], [6.125, 9.068, 14.407], [9.612, 6.539, 16.189], [2.936, 2.208, 15.579], [2.633, 9.148, 17.251], [7.913, 7.368, 19.026], [0.319, 8.933, 16.044], [7.492, 2.263, 15.255]]}, "structure_after_r2SCAN": {"cell_angstrom": [10.5, 10.5, 30.0], "elements": "O O Si O O O O Si Si O O Si O O O Si O O Si Si Si O O Si O O O Si O O Si Si O O O O O Si Si O O O Si Si O O Si O O Si O O O O O O O O O Si O Si Si O O O O Si Si O O Si Hf O O O Hf Hf O O O Hf O Hf O Hf Hf O O Hf Hf O O O O Hf O O O O Hf Hf O Hf Hf O O O O O O O O O Hf Hf Hf Hf O O O O O Hf O O Hf O O O O Hf O O O Hf Hf O O O Hf O O O Y O O O O Nb Nb Nb O O O O O O O O O O Nb Y O Nb O O O Nb", "tags": "10001011101011000110110111110011001110110101000100010101111001010000100011221212111121222222212221121212211211221112122212211111111212221122122111111111111111111111111111", "positions_angstrom": [[9.711, 2.628, 10.727], [0.514, 7.755, 8.206], [7.578, 5.099, 6.244], [5.448, 2.96, 7.599], [9.966, 10.406, 11.219], [6.96, 9.418, 6.027], [9.154, 7.806, 11.937], [8.615, 3.547, 11.491], [2.691, 0.502, 9.688], [1.35, 4.02, 5.66], [7.758, 4.403, 14.784], [0.034, 3.964, 6.644], [1.318, 1.327, 9.954], [5.054, 9.127, 12.585], [3.249, 5.728, 5.89], [6.077, 6.374, 8.498], [7.47, 6.648, 5.671], [9.816, 6.231, 9.896], [10.241, 1.169, 10.216], [3.808, 7.034, 6.654], [5.856, 4.562, 10.712], [7.31, 3.841, 10.596], [5.039, 7.69, 5.826], [8.777, 9.326, 11.515], [0.921, 6.573, 11.957], [7.804, 9.292, 10.229], [6.525, 0.915, 11.012], [3.959, 4.651, 12.992], [6.71, 7.757, 7.931], [0.316, 5.029, 7.836], [6.502, 10.195, 9.846], [4.169, 9.07, 11.273], [4.504, 6.445, 8.028], [2.979, 3.756, 7.731], [8.06, 2.466, 12.642], [3.235, 10.403, 11.073], [9.206, 4.976, 12.064], [4.164, 3.02, 8.556], [9.878, 6.391, 11.502], [1.646, 7.51, 15.247], [4.05, 3.232, 5.408], [1.956, 6.066, 9.615], [5.555, 2.891, 5.992], [0.438, 7.688, 16.528], [9.461, 0.794, 8.838], [3.743, 1.508, 8.964], [9.966, 0.881, 7.309], [5.197, 9.259, 9.978], [0.534, 10.145, 6.996], [2.902, 4.169, 6.14], [2.411, 9.718, 8.736], [6.065, 6.058, 10.083], [6.595, 4.036, 5.48], [2.98, 5.033, 11.756], [0.008, 2.388, 7.032], [8.963, 1.747, 15.305], [6.383, 1.195, 13.908], [4.82, 8.78, 18.406], [3.334, 7.666, 11.146], [0.559, 6.25, 8.847], [9.084, 4.483, 6.079], [7.19, 1.062, 12.48], [1.488, 8.949, 7.65], [4.7, 3.791, 9.881], [8.576, 0.774, 6.499], [6.12, 1.372, 5.817], [6.996, 5.216, 7.78], [7.029, 0.372, 6.753], [2.346, 6.393, 11.16], [2.605, 8.134, 6.764], [6.599, 0.377, 8.378], [6.583, 7.89, 6.307], [1.653, 2.529, 19.049], [4.142, 1.525, 16.201], [6.443, 6.026, 24.392], [1.524, 0.778, 22.586], [4.326, 4.299, 20.273], [2.635, 9.525, 22.868], [6.796, 2.55, 16.771], [9.301, 4.277, 22.387], [5.703, 4.223, 18.751], [1.667, 5.843, 19.078], [8.126, 0.741, 18.706], [9.539, 4.218, 20.264], [4.001, 2.528, 24.356], [1.676, 9.53, 19.004], [0.048, 0.775, 23.973], [4.054, 0.779, 22.392], [9.249, 2.528, 24.347], [2.638, 2.528, 22.877], [7.885, 6.026, 22.864], [9.248, 6.031, 24.343], [6.444, 9.521, 24.392], [2.934, 2.502, 20.73], [1.192, 2.526, 24.4], [5.299, 0.773, 23.977], [4.051, 4.275, 22.393], [0.138, 9.446, 20.407], [2.895, 9.609, 20.729], [6.77, 4.274, 22.585], [4.18, 7.898, 20.268], [5.298, 7.773, 23.97], [6.823, 6.184, 16.908], [5.299, 4.274, 23.978], [7.887, 2.525, 22.87], [8.13, 5.969, 20.676], [2.951, 5.941, 20.778], [1.521, 4.276, 22.587], [5.384, 6.276, 20.101], [8.135, 9.563, 20.682], [9.298, 7.775, 22.381], [6.771, 0.775, 22.583], [0.154, 8.166, 18.137], [3.023, 0.764, 18.772], [6.854, 2.528, 18.96], [0.046, 4.276, 23.976], [6.801, 9.619, 18.957], [2.635, 6.028, 22.87], [1.19, 6.029, 24.394], [9.302, 0.78, 22.385], [1.934, 9.2, 13.084], [4.049, 7.774, 22.386], [6.444, 2.522, 24.396], [4.325, 0.814, 20.344], [8.152, 2.507, 20.664], [0.183, 2.421, 20.516], [9.508, 0.741, 20.245], [5.477, 2.505, 20.512], [0.097, 6.177, 20.294], [5.52, 9.568, 20.581], [1.308, 4.276, 14.697], [0.046, 7.776, 23.968], [0.397, 0.748, 18.608], [1.518, 7.776, 22.576], [4.001, 9.524, 24.342], [7.885, 9.525, 22.862], [6.971, 5.833, 18.93], [4.042, 9.522, 15.196], [6.769, 7.775, 22.575], [1.193, 9.523, 24.392], [9.39, 7.835, 20.186], [9.25, 9.527, 24.338], [3.999, 6.029, 24.348], [1.326, 6.2, 17.084], [0.108, 0.88, 16.411], [7.958, 10.104, 12.751], [8.22, 4.201, 18.72], [5.546, 0.832, 18.6], [1.57, 2.47, 16.93], [2.311, 5.54, 15.41], [4.368, 10.226, 17.126], [7.907, 6.202, 15.467], [5.447, 4.609, 12.291], [2.581, 7.693, 19.052], [3.72, 5.854, 14.074], [6.2, 9.812, 16.607], [1.753, 0.93, 14.87], [7.17, 7.406, 14.373], [3.68, 3.228, 13.751], [2.933, 4.228, 18.86], [3.402, 4.291, 16.257], [0.44, 4.174, 18.817], [2.118, 9.428, 14.763], [6.086, 9.32, 14.385], [9.587, 6.859, 15.981], [2.838, 2.562, 15.446], [2.499, 9.578, 17.08], [7.807, 7.812, 18.821], [0.232, 9.277, 15.826], [7.39, 2.559, 15.101]]}, "run_times": ["melt and quench of 2 cells with the learned potential PET-MAD, 64 runs (170 atoms): 3,307 to 7,091 s each on 4 vCPUs (AMD EPYC, Intel Xeon).", "r²SCAN relaxation, 127 runs (170 atoms): 112 to 1,051 s each on 16 vCPUs (AMD EPYC, Intel Xeon).", "HSE06 single point, 4 runs (170 atoms): 429 to 949 s each on 16 vCPUs (AMD EPYC, Intel Xeon)."]}